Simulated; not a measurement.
{"material": "ScNiGa₂ on ZnO(10-10)", "family": "contacts to zinc oxide and gallium oxide", "design": {"semiconductor": "ZnO", "face": "(10-10)", "contact": "ScNiGa2"}, "name": "ScNiGa₂ on ZnO(10-10)", "semiconductor": "ZnO", "semiconductor_face": "(10-10)", "contact": "ScNiGa2", "contact_structure": "relaxed from COD 1522446", "contact_space_group": "Cmcm", "spin": "none, so any magnetic order is left out", "terminating_element": null, "segregated_element": null, "method": "Periodic cells of alternating semiconductor and contact, each with two interfaces and its own orientation of the contact, which takes the strain. The learned potential PET-MAD chose each cell's endings and arrangement. Our DFT code then relaxed all but the semiconductor's middle in r²SCAN (PAW, 480 eV). A barrier joins r²SCAN's Fermi level to the bulk's HSE06 band edges through the electrostatic potential in that middle, with spin–orbit coupling in the valence edge. It and the interface energy are means of the cell's two interfaces. The interface energy is against the bulk semiconductor and the strained contact, whose strain energy is the learned potential's, at the chemical potentials given, which are in the middle of any range that is left free, and against the pure element for any added atoms. That with no reservoir has each cell at the potentials that favour it least, of those that the two crystals allow. A relaxation has settled once its forces are under 0.12 eV/Å and the next step promises under 0.03 eV, or once they are under 0.35 eV/Å and two steps have gained under 0.03 eV.", "check_against_measurements": {"summary": "This method failed its comparison with measurements on such contacts. Against published electron barriers of 28 contacts on ZnO and β-Ga₂O₃, it was 0.57 eV off (root mean square), and 0.28 eV too low on average. The difference between two contacts was 0.75 eV off, which is worse than the 0.25 eV of predicting none, as it makes barriers vary with the metal far more than measured ones do. Compounds and interface energies are unchecked. That comparison came before the search was made to favour stoichiometric faces, and a rerun of most of its cases was still worse than predicting none. The calculated gaps of ZnO and β-Ga₂O₃ are only 2.50 and 4.19 eV, against a measured 3.35 (as quoted in Allen's thesis, University of Canterbury, 2008) and 4.88 (as quoted by Mock et al., Physical Review B 96, 245205, 2017), so hole barriers are probably too low. So these values are this method's, and aren't known to be a real contact's.", "properties": {}}, "notes": ["every interface is clean and at 0 K; the search lets the outer 3 to 4 Å of each crystal mix, which for a reactive metal can take up most or all of the contact, as that may be only 11 Å thick", "the search is short and can miss the lowest arrangement, and the barriers have no image lowering or band bending", "the k-mesh is shifted to leave out the zone's centre, so states at a band's very edge aren't sampled; a negative barrier means that the Fermi level lies in the band, and its size is rough", "VASP supplied the band edges' small steps from the k-mesh to the true extrema, and the spin–orbit shift", "in choosing the cells, any more or less O than a stoichiometric face has was priced at whichever end of the semiconductor's range of chemical potentials favours it least"], "caution": "Some of these results are doubtful; see the notes after them.", "electron_barrier_eV": -0.59, "hole_barrier_eV": 3.08, "hse06_band_gap_eV": 2.5, "interface_energy_J_per_m2": -1.88, "interface_energy_with_no_reservoir_J_per_m2": 1.09, "values_are": "means over the cells", "cells_without_a_result": 0, "barrier_standard_error_eV": 0.27, "barrier_standard_error_is": "from the 0.27 eV by which such a contact's cells usually scatter", "chemical_potentials_against_the_elements_eV": {"Zn": -1.64, "O": -1.64, "Sc": -0.93, "Ni": -0.93, "Ga": -0.46}, "cells": [{"contact_face": "(110)", "contact_strains_percent": [1.3, 1.0], "area_angstrom2": 33.8, "formula": "Ga12Ni6O34Sc11Zn32", "electron_barrier_eV": -0.59, "hole_barrier_eV": 3.08, "interface_energy_J_per_m2": -1.88, "rough_electron_barriers_at_the_semiconductors_upper_and_lower_faces_from_the_field_in_its_middle_eV": [-0.76, -0.41], "k_mesh": [6, 4, 1], "largest_force_eV_per_angstrom": 0.079, "relaxation_settled": true, "thickest_mixed_layer_angstrom": 1.7, "contact_atoms": 29, "contact_atoms_over_3.6_angstrom_from_the_semiconductors": 14, "structure_from_the_learned_potential": {"lattice_angstrom": [[0.0, 5.226, 0.0], [-6.478, 0.0, 0.0], [-0.232, -2.244, 37.213]], "species": ["Ni", "Ga", "Ga", "Ga", "Ga", "Ni", "Sc", "Sc", "O", "O", "Zn", "Zn", "Sc", "Sc", "Zn", "Zn", "O", "O", "O", "O", "Zn", "Zn", "Zn", "Zn", "O", "O", "O", "O", "Zn", "Zn", "Zn", "O", "Zn", "O", "Zn", "O", "Zn", "O", "Zn", "O", "Zn", "O", "Zn", "O", "Zn", "O", "Zn", "O", "Zn", "O", "Zn", "O", "Zn", "O", "Zn", "O", "Zn", "O", "Zn", "O", "Zn", "O", "Zn", "Zn", "O", "O", "O", "Zn", "Zn", "O", "Zn", "O", "Sc", "O", "O", "O", "Zn", "Sc", "Sc", "Ni", "Ga", "Ga", "Ga", "Ga", "Ni", "Sc", "Sc", "Ni", "Ga", "Ga", "Ga", "Ga", "Ni", "Sc", "Sc"], "cartesian_positions_angstrom": [[-3.23, 4.909, -17.455], [-5.17, 3.624, -16.873], [-1.294, 3.627, -16.874], [-1.977, 1.008, -15.874], [-4.488, 1.004, -15.871], [-6.473, 5.084, -15.212], [-3.232, 3.663, -14.774], [-6.468, 2.541, -14.569], [-4.832, 2.847, -13.196], [-1.626, 2.835, -13.193], [-1.36, 0.266, -13.145], [-5.109, 0.264, -13.142], [-3.233, 2.434, -11.964], [-6.472, 3.223, -11.797], [-1.649, 0.095, -10.586], [-4.833, 0.109, -10.587], [-1.618, 3.01, -10.418], [-4.862, 3.0, -10.417], [-3.238, 0.559, -9.442], [-6.479, 0.446, -9.425], [-3.243, 2.534, -9.187], [-6.484, 2.379, -9.164], [-3.239, 5.208, -7.498], [-6.478, 5.158, -7.488], [-6.478, 3.184, -7.455], [-3.238, 3.227, -7.439], [-4.862, 0.597, -6.582], [-1.617, 0.597, -6.582], [-4.858, 2.569, -6.48], [-1.621, 2.569, -6.479], [-4.858, 0.008, -4.656], [-4.858, 3.254, -4.677], [-1.62, 0.009, -4.656], [-1.619, 3.254, -4.677], [0.0, 2.62, -3.74], [0.0, 0.64, -3.74], [-3.239, 2.62, -3.74], [-3.239, 0.64, -3.74], [-3.239, 0.008, -1.87], [-3.239, 3.253, -1.87], [0.0, 0.008, -1.87], [0.0, 3.253, -1.87], [-4.858, 2.62, -0.935], [-4.858, 0.64, -0.935], [-1.619, 2.62, -0.935], [-1.619, 0.64, -0.935], [-1.619, 0.008, 0.935], [-1.619, 3.253, 0.935], [-4.858, 0.008, 0.935], [-4.858, 3.253, 0.935], [-3.239, 2.62, 1.87], [-3.239, 0.64, 1.87], [0.0, 2.62, 1.87], [0.0, 0.64, 1.87], [0.0, 0.008, 3.74], [0.0, 3.253, 3.74], [-3.239, 0.008, 3.74], [-3.239, 3.253, 3.74], [-1.629, 2.64, 4.654], [-1.619, 0.657, 4.681], [-4.858, 2.605, 4.633], [-4.843, 0.624, 4.706], [-1.558, 5.193, 6.45], [-4.767, 5.141, 6.492], [-4.861, 3.18, 6.565], [-1.743, 3.215, 6.61], [-6.426, 0.699, 7.389], [-0.05, 2.663, 7.444], [-3.339, 2.387, 7.515], [-3.159, 0.413, 7.643], [-5.783, 0.147, 9.108], [-0.381, 3.724, 9.135], [-2.285, 4.539, 9.199], [-3.435, 2.999, 9.417], [-5.493, 1.234, 10.612], [-2.115, 0.583, 10.694], [-6.35, 3.087, 10.9], [-3.57, 1.946, 11.172], [-0.459, 0.509, 12.002], [-3.344, 4.598, 12.656], [-1.48, 3.157, 12.979], [-5.335, 3.39, 13.123], [-4.778, 0.895, 13.993], [-2.196, 0.947, 14.133], [-0.267, 4.717, 14.574], [-3.391, 3.641, 15.106], [-0.188, 2.246, 15.62], [-3.495, 1.116, 16.137], [-5.415, 4.95, 16.668], [-1.511, 4.976, 16.7], [-4.754, 2.515, 17.695], [-2.165, 2.5, 17.688], [-0.219, 1.14, 18.269], [-3.468, 5.193, 18.752], [-0.224, 3.878, 19.233]]}, "structure_relaxed_in_r2scan": {"lattice_angstrom": [[0.0, 5.226, 0.0], [-6.478, 0.0, 0.0], [-0.209, -2.244, 37.217]], "species": ["Ni", "Ga", "Ga", "Ga", "Ga", "Ni", "Sc", "Sc", "O", "O", "Zn", "Zn", "Sc", "Sc", "Zn", "Zn", "O", "O", "O", "O", "Zn", "Zn", "Zn", "Zn", "O", "O", "O", "O", "Zn", "Zn", "Zn", "O", "Zn", "O", "Zn", "O", "Zn", "O", "Zn", "O", "Zn", "O", "Zn", "O", "Zn", "O", "Zn", "O", "Zn", "O", "Zn", "O", "Zn", "O", "Zn", "O", "Zn", "O", "Zn", "O", "Zn", "O", "Zn", "Zn", "O", "O", "O", "Zn", "Zn", "O", "Zn", "O", "Sc", "O", "O", "O", "Zn", "Sc", "Sc", "Ni", "Ga", "Ga", "Ga", "Ga", "Ni", "Sc", "Sc", "Ni", "Ga", "Ga", "Ga", "Ga", "Ni", "Sc", "Sc"], "cartesian_positions_angstrom": [[-3.226, 4.894, -17.412], [-5.16, 3.605, -16.841], [-1.301, 3.604, -16.842], [-1.973, 0.988, -15.843], [-4.49, 0.982, -15.841], [-6.47, 5.062, -15.164], [-3.232, 3.606, -14.689], [-6.471, 2.526, -14.562], [-4.799, 2.833, -13.169], [-1.663, 2.83, -13.17], [-1.352, 0.287, -13.149], [-5.114, 0.287, -13.148], [-3.23, 2.3, -11.915], [-6.47, 3.309, -11.822], [-1.648, 0.077, -10.619], [-4.828, 0.084, -10.616], [-1.619, 3.059, -10.394], [-4.858, 3.057, -10.391], [-3.237, 0.615, -9.49], [-6.477, 0.456, -9.444], [-3.24, 2.584, -9.185], [-6.48, 2.381, -9.199], [-3.238, 5.235, -7.539], [-6.477, 5.16, -7.525], [-6.478, 3.182, -7.475], [-3.239, 3.253, -7.431], [-4.86, 0.605, -6.595], [-1.616, 0.605, -6.594], [-4.863, 2.578, -6.488], [-1.615, 2.578, -6.488], [-4.858, 0.013, -4.676], [-4.859, 3.257, -4.673], [-1.62, 0.013, -4.676], [-1.618, 3.257, -4.672], [0.0, 2.62, -3.74], [0.0, 0.64, -3.74], [-3.239, 2.62, -3.74], [-3.239, 0.64, -3.74], [-3.239, 0.008, -1.87], [-3.239, 3.253, -1.87], [0.0, 0.008, -1.87], [0.0, 3.253, -1.87], [-4.858, 2.62, -0.935], [-4.858, 0.64, -0.935], [-1.619, 2.62, -0.935], [-1.619, 0.64, -0.935], [-1.619, 0.008, 0.935], [-1.619, 3.253, 0.935], [-4.858, 0.008, 0.935], [-4.858, 3.253, 0.935], [-3.239, 2.62, 1.87], [-3.239, 0.64, 1.87], [0.0, 2.62, 1.87], [0.0, 0.64, 1.87], [0.0, 0.008, 3.74], [0.0, 3.253, 3.74], [-3.239, 0.008, 3.74], [-3.239, 3.253, 3.74], [-1.629, 2.634, 4.67], [-1.62, 0.65, 4.678], [-4.859, 2.608, 4.653], [-4.841, 0.626, 4.695], [-1.557, 5.192, 6.466], [-4.754, 5.146, 6.492], [-4.861, 3.186, 6.574], [-1.748, 3.209, 6.603], [-6.405, 0.711, 7.377], [-0.056, 2.676, 7.457], [-3.336, 2.371, 7.513], [-3.153, 0.396, 7.678], [-5.801, 0.15, 9.1], [-0.425, 3.758, 9.144], [-2.346, 4.529, 9.263], [-3.432, 2.944, 9.413], [-5.574, 1.263, 10.594], [-2.275, 0.488, 10.846], [-6.426, 3.097, 10.924], [-3.639, 1.982, 11.196], [-0.494, 0.536, 12.009], [-3.236, 4.714, 12.545], [-1.466, 3.171, 13.004], [-5.271, 3.516, 13.063], [-4.739, 0.908, 13.976], [-2.171, 0.951, 14.187], [-0.237, 4.742, 14.583], [-3.364, 3.619, 15.098], [-0.142, 2.274, 15.612], [-3.49, 1.104, 16.168], [-5.396, 4.933, 16.688], [-1.489, 4.969, 16.721], [-4.728, 2.507, 17.729], [-2.14, 2.481, 17.702], [-0.191, 1.126, 18.299], [-3.452, 5.166, 18.788], [-0.208, 3.872, 19.267]]}}], "notes_on_the_results": {"notes": ["in cell 1 one or more of the contact's atoms have at least four O neighbours, as in their oxide, which the mixed layer's thickness can miss; the barrier is that of this reacted interface", "at electron barriers under 0.37 eV the Fermi level is inside r²SCAN's own conduction band, whose electrons may hold the barrier up", "in its cell the two crystals have mixed, so the interface isn't abrupt: the barrier there is that of the mixed layer found, and not of the contact's own crystal and face, and the interface energy includes the heat of that reaction, as far as this thin cell and short search let it go", "the search could add or remove atoms at the chemical potentials given, as if from a reservoir, and the interface energy includes what that gained; had the two crystals been their only source, with pure elements left over, the same cells would give 1.09 J/m², or less if those elements reacted in turn"]}, "run_times": ["structure search with the learned potential PET-MAD (95 atoms): 558 s on 16 vCPUs (Intel Xeon).", "r²SCAN relaxation in our DFT code (95 atoms): 103 s on 16 vCPUs (Intel Xeon).", "r²SCAN single point in our DFT code (95 atoms): 248 s on 16 vCPUs (AMD EPYC)."]}